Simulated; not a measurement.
{"series": "Hf0.5Zr0.5O2 with 2 Sc on cation sites, 1 anion vacancy and n uncompensated anion vacancies, in a cell of 32 formula units, stress-free", "what_changes": "the number n", "about": "These values are gathered from the members' own records, and the series may have further members that aren't given here. A pair of members is compared in the methods that have both. The methods disagree on it if two put it in opposite orders, each by more than any stated margin, and it's otherwise too close to tell if one is within that margin. Signs are counted likewise. A percentage is null where the mean size is within the margin. Agreement between methods doesn't show that they're right.", "quantities": [{"quantity": "the monoclinic (P2₁/c) phase's energy over the polar phase's, in meV per formula unit", "methods_and_checks": ["DFT, from structures that the learned potential PET-MAD proposed. Each semilocal functional has its own relaxations, and any other method is a single point on those of r²SCAN+rVV10. The nearest checks against measurements follow, for r²SCAN+rVV10. The tetragonal phase's energy over the monoclinic's at 0 K, against the heats of that change in hot HfO2 and ZrO2: 28% too high on 2 values (mark 30%); the change is 98% off. This missed our marks. Whether the dopants with which one lab found a high remanent polarisation (Y, La, Sr, Ba, Nd, Sm and Er) favour polar over monoclinic HfO2, at 6.25%, more than those with a low one (Al, Ga, In, Mg, Co and Ni): 42 of 42 pairs go the right way. This met our marks. The order within either group wasn't tested. Which way HfO2's phases move with more Y, Sr, Ba, Mg or Ce, against experiment: 5 of 6 go the right way. This met our marks. The wrong one is Mg's."], "members": [{"member": "n = 0 (Hf15Zr15Sc2O63)", "r²SCAN+rVV10": -39.1, "r²SCAN": -55.2, "PBEsol": -55.3, "LDA": -43.3, "HSE06": -65.9}, {"member": "n = 1 (Hf15Zr15Sc2O62)", "r²SCAN+rVV10": -32.3, "r²SCAN": -48.0, "PBEsol": -48.8, "LDA": -37.6, "HSE06": -59.2}, {"member": "n = 2 (Hf15Zr15Sc2O61)", "r²SCAN+rVV10": -25.3, "r²SCAN": -40.9, "PBEsol": -41.6, "LDA": -30.1, "HSE06": -51.4}], "agreement": {"margin": 2.0, "all methods": {"on_each_member's_sign": {"agree": 3, "disagree": 0}, "on_each_pair's_order": {"agree": 3, "disagree": 0}}, "r²SCAN against r²SCAN+rVV10": {"on_each_member's_sign": {"agree": 3, "disagree": 0}, "on_each_pair's_order": {"agree": 3, "disagree": 0}, "mean_difference": -15.8, "mean_absolute_difference_as_percent_of_the_mean_size": 49.0, "mean_absolute_difference_in_changes_between_members_as_percent_of_their_mean_size": 3.6}, "PBEsol against r²SCAN+rVV10": {"on_each_member's_sign": {"agree": 3, "disagree": 0}, "on_each_pair's_order": {"agree": 3, "disagree": 0}, "mean_difference": -16.3, "mean_absolute_difference_as_percent_of_the_mean_size": 50.7, "mean_absolute_difference_in_changes_between_members_as_percent_of_their_mean_size": 2.2}, "LDA against r²SCAN+rVV10": {"on_each_member's_sign": {"agree": 3, "disagree": 0}, "on_each_pair's_order": {"agree": 3, "disagree": 0}, "mean_difference": -4.77, "mean_absolute_difference_as_percent_of_the_mean_size": 14.8, "mean_absolute_difference_in_changes_between_members_as_percent_of_their_mean_size": 8.0}, "HSE06 against r²SCAN+rVV10": {"on_each_member's_sign": {"agree": 3, "disagree": 0}, "on_each_pair's_order": {"agree": 3, "disagree": 0}, "mean_difference": -26.6, "mean_absolute_difference_as_percent_of_the_mean_size": 82.5, "mean_absolute_difference_in_changes_between_members_as_percent_of_their_mean_size": 5.8}}}, {"quantity": "the tetragonal (P4₂/nmc) phase's energy over the polar phase's, in meV per formula unit", "methods_and_checks": ["DFT, from structures that the learned potential PET-MAD proposed. Each semilocal functional has its own relaxations, and any other method is a single point on those of r²SCAN+rVV10. The nearest checks against measurements follow, for r²SCAN+rVV10. The tetragonal phase's energy over the monoclinic's at 0 K, against the heats of that change in hot HfO2 and ZrO2: 28% too high on 2 values (mark 30%); the change is 98% off. This missed our marks. Whether the dopants with which one lab found a high remanent polarisation (Y, La, Sr, Ba, Nd, Sm and Er) favour polar over monoclinic HfO2, at 6.25%, more than those with a low one (Al, Ga, In, Mg, Co and Ni): 42 of 42 pairs go the right way. This met our marks. The order within either group wasn't tested. Which way HfO2's phases move with more Y, Sr, Ba, Mg or Ce, against experiment: 5 of 6 go the right way. This met our marks. The wrong one is Mg's."], "members": [{"member": "n = 0 (Hf15Zr15Sc2O63)", "r²SCAN+rVV10": 33.4, "r²SCAN": 37.9, "PBEsol": 32.1, "LDA": 17.5, "HSE06": 36.8}, {"member": "n = 1 (Hf15Zr15Sc2O62)", "r²SCAN+rVV10": 24.3, "r²SCAN": 28.2, "PBEsol": 24.6, "LDA": 12.0, "HSE06": 27.5}, {"member": "n = 2 (Hf15Zr15Sc2O61)", "r²SCAN+rVV10": 17.9, "r²SCAN": 21.3, "PBEsol": 20.2, "LDA": 8.5, "HSE06": 22.0}], "agreement": {"margin": 2.0, "all methods": {"on_each_member's_sign": {"agree": 3, "disagree": 0}, "on_each_pair's_order": {"agree": 3, "disagree": 0}}, "r²SCAN against r²SCAN+rVV10": {"on_each_member's_sign": {"agree": 3, "disagree": 0}, "on_each_pair's_order": {"agree": 3, "disagree": 0}, "mean_difference": 3.93, "mean_absolute_difference_as_percent_of_the_mean_size": 15.6, "mean_absolute_difference_in_changes_between_members_as_percent_of_their_mean_size": 7.1}, "PBEsol against r²SCAN+rVV10": {"on_each_member's_sign": {"agree": 3, "disagree": 0}, "on_each_pair's_order": {"agree": 3, "disagree": 0}, "mean_difference": 0.433, "mean_absolute_difference_as_percent_of_the_mean_size": 5.2, "mean_absolute_difference_in_changes_between_members_as_percent_of_their_mean_size": 23.2}, "LDA against r²SCAN+rVV10": {"on_each_member's_sign": {"agree": 3, "disagree": 0}, "on_each_pair's_order": {"agree": 3, "disagree": 0}, "mean_difference": -12.5, "mean_absolute_difference_as_percent_of_the_mean_size": 49.7, "mean_absolute_difference_in_changes_between_members_as_percent_of_their_mean_size": 41.9}, "HSE06 against r²SCAN+rVV10": {"on_each_member's_sign": {"agree": 3, "disagree": 0}, "on_each_pair's_order": {"agree": 3, "disagree": 0}, "mean_difference": 3.57, "mean_absolute_difference_as_percent_of_the_mean_size": 14.2, "mean_absolute_difference_in_changes_between_members_as_percent_of_their_mean_size": 5.8}}}, {"quantity": "the polar phase's gap, in eV", "methods_and_checks": ["DFT, from structures that the learned potential PET-MAD proposed. Each semilocal functional has its own relaxations, and any other method is a single point on those of r²SCAN+rVV10. The gap counts a defect's level. The nearest checks against measurements follow. The HSE06 gap, against a film of Hf0.5Zr0.5O2: 6% too high on 1 value (mark 10%). This met our marks."], "members": [{"member": "n = 0 (Hf15Zr15Sc2O63)", "r²SCAN+rVV10": 3.88, "r²SCAN": 3.95, "PBEsol": 3.49, "LDA": 3.45, "HSE06": 5.02}, {"member": "n = 1 (Hf15Zr15Sc2O62)", "r²SCAN+rVV10": 1.51, "r²SCAN": 1.56, "PBEsol": 1.26, "LDA": 1.18, "HSE06": 2.15}, {"member": "n = 2 (Hf15Zr15Sc2O61)", "r²SCAN+rVV10": 1.47, "r²SCAN": 1.52, "PBEsol": 1.21, "LDA": 1.13, "HSE06": 2.07}], "agreement": {"margin": 0.03, "all methods": {"on_each_member's_sign": {"agree": 3, "disagree": 0}, "on_each_pair's_order": {"agree": 3, "disagree": 0}}, "r²SCAN against r²SCAN+rVV10": {"on_each_member's_sign": {"agree": 3, "disagree": 0}, "on_each_pair's_order": {"agree": 3, "disagree": 0}, "mean_difference": 0.0567, "mean_absolute_difference_as_percent_of_the_mean_size": 2.5, "mean_absolute_difference_in_changes_between_members_as_percent_of_their_mean_size": 0.8}, "PBEsol against r²SCAN+rVV10": {"on_each_member's_sign": {"agree": 3, "disagree": 0}, "on_each_pair's_order": {"agree": 3, "disagree": 0}, "mean_difference": -0.3, "mean_absolute_difference_as_percent_of_the_mean_size": 13.1, "mean_absolute_difference_in_changes_between_members_as_percent_of_their_mean_size": 5.8}, "LDA against r²SCAN+rVV10": {"on_each_member's_sign": {"agree": 3, "disagree": 0}, "on_each_pair's_order": {"agree": 3, "disagree": 0}, "mean_difference": -0.367, "mean_absolute_difference_as_percent_of_the_mean_size": 16.0, "mean_absolute_difference_in_changes_between_members_as_percent_of_their_mean_size": 4.1}, "HSE06 against r²SCAN+rVV10": {"on_each_member's_sign": {"agree": 3, "disagree": 0}, "on_each_pair's_order": {"agree": 3, "disagree": 0}, "mean_difference": 0.793, "mean_absolute_difference_as_percent_of_the_mean_size": 34.7, "mean_absolute_difference_in_changes_between_members_as_percent_of_their_mean_size": 22.4}}}, {"quantity": "the barrier to uniform reversal by the tetragonal structure, in meV per formula unit", "methods_and_checks": ["DFT, from structures that the learned potential PET-MAD proposed. Each semilocal functional has its own relaxations, and any other method is a single point on those of r²SCAN+rVV10. A barrier is its top over the starting state, so it leaves out the larger climb from any lower structure on the way. Barriers have no measured values. The nearest checks against measurements follow, for r²SCAN+rVV10. The steepest slope of a uniform reversal's energy against its polarisation, on the route where it's least, against the coercive fields along c of (111) HfO2 films with Ce, Y or Zr: 7.7 times as large on 5 values (mark 50%). This missed our marks. Films switch by nuclei and moving walls."], "members": [{"member": "n = 0 (Hf15Zr15Sc2O63)", "r²SCAN+rVV10": 47.0, "r²SCAN": 47.8, "PBEsol": 44.9, "LDA": 41.1, "HSE06": 45.4}, {"member": "n = 1 (Hf15Zr15Sc2O62)", "r²SCAN+rVV10": 39.8, "r²SCAN": 42.4, "PBEsol": 39.8, "LDA": 34.9, "HSE06": 38.0}, {"member": "n = 2 (Hf15Zr15Sc2O61)", "r²SCAN+rVV10": 45.7, "r²SCAN": 48.0, "PBEsol": 45.2, "LDA": 43.1, "HSE06": 44.0}], "agreement": {"margin": 2.0, "all methods": {"on_each_member's_sign": {"agree": 3, "disagree": 0}, "on_each_pair's_order": {"agree": 2, "disagree": 0, "too_close_to_tell": 1}}, "r²SCAN against r²SCAN+rVV10": {"on_each_member's_sign": {"agree": 3, "disagree": 0}, "on_each_pair's_order": {"agree": 2, "disagree": 0, "too_close_to_tell": 1}, "mean_difference": 1.9, "mean_absolute_difference_as_percent_of_the_mean_size": 4.3, "mean_absolute_difference_in_changes_between_members_as_percent_of_their_mean_size": 25.0}, "PBEsol against r²SCAN+rVV10": {"on_each_member's_sign": {"agree": 3, "disagree": 0}, "on_each_pair's_order": {"agree": 2, "disagree": 0, "too_close_to_tell": 1}, "mean_difference": -0.867, "mean_absolute_difference_as_percent_of_the_mean_size": 2.0, "mean_absolute_difference_in_changes_between_members_as_percent_of_their_mean_size": 29.2}, "LDA against r²SCAN+rVV10": {"on_each_member's_sign": {"agree": 3, "disagree": 0}, "on_each_pair's_order": {"agree": 2, "disagree": 0, "too_close_to_tell": 1}, "mean_difference": -4.47, "mean_absolute_difference_as_percent_of_the_mean_size": 10.1, "mean_absolute_difference_in_changes_between_members_as_percent_of_their_mean_size": 45.8}, "HSE06 against r²SCAN+rVV10": {"on_each_member's_sign": {"agree": 3, "disagree": 0}, "on_each_pair's_order": {"agree": 2, "disagree": 0, "too_close_to_tell": 1}, "mean_difference": -1.7, "mean_absolute_difference_as_percent_of_the_mean_size": 3.8, "mean_absolute_difference_in_changes_between_members_as_percent_of_their_mean_size": 2.8}}}, {"quantity": "the barrier to uniform reversal across the cation planes, in meV per formula unit", "methods_and_checks": ["DFT, from structures that the learned potential PET-MAD proposed. Each semilocal functional has its own relaxations, and any other method is a single point on those of r²SCAN+rVV10. A barrier is its top over the starting state, so it leaves out the larger climb from any lower structure on the way. Barriers have no measured values. The nearest checks against measurements follow, for r²SCAN+rVV10. The steepest slope of a uniform reversal's energy against its polarisation, on the route where it's least, against the coercive fields along c of (111) HfO2 films with Ce, Y or Zr: 7.7 times as large on 5 values (mark 50%). This missed our marks. Films switch by nuclei and moving walls."], "members": [{"member": "n = 0 (Hf15Zr15Sc2O63)", "r²SCAN+rVV10": 149.3, "r²SCAN": 159.9, "PBEsol": 150.2, "LDA": 148.0, "HSE06": 177.7}, {"member": "n = 1 (Hf15Zr15Sc2O62)", "r²SCAN+rVV10": 149.9, "r²SCAN": 163.2, "PBEsol": 147.2, "LDA": 142.3, "HSE06": 182.8}, {"member": "n = 2 (Hf15Zr15Sc2O61)", "r²SCAN+rVV10": 145.7, "r²SCAN": 160.3, "PBEsol": 144.9, "LDA": 137.0, "HSE06": 180.2}], "agreement": {"margin": 2.0, "all methods": {"on_each_member's_sign": {"agree": 3, "disagree": 0}, "on_each_pair's_order": {"agree": 1, "disagree": 2}}, "r²SCAN against r²SCAN+rVV10": {"on_each_member's_sign": {"agree": 3, "disagree": 0}, "on_each_pair's_order": {"agree": 1, "disagree": 0, "too_close_to_tell": 2}, "mean_difference": 12.8, "mean_absolute_difference_as_percent_of_the_mean_size": 8.7, "mean_absolute_difference_in_changes_between_members_as_percent_of_their_mean_size": 95.2}, "PBEsol against r²SCAN+rVV10": {"on_each_member's_sign": {"agree": 3, "disagree": 0}, "on_each_pair's_order": {"agree": 2, "disagree": 0, "too_close_to_tell": 1}, "mean_difference": -0.867, "mean_absolute_difference_as_percent_of_the_mean_size": 1.0, "mean_absolute_difference_in_changes_between_members_as_percent_of_their_mean_size": 85.7}, "LDA against r²SCAN+rVV10": {"on_each_member's_sign": {"agree": 3, "disagree": 0}, "on_each_pair's_order": {"agree": 2, "disagree": 0, "too_close_to_tell": 1}, "mean_difference": -5.87, "mean_absolute_difference_as_percent_of_the_mean_size": 4.0, "mean_absolute_difference_in_changes_between_members_as_percent_of_their_mean_size": 176.2}, "HSE06 against r²SCAN+rVV10": {"on_each_member's_sign": {"agree": 3, "disagree": 0}, "on_each_pair's_order": {"agree": 1, "disagree": 1, "too_close_to_tell": 1}, "mean_difference": 31.9, "mean_absolute_difference_as_percent_of_the_mean_size": 21.5, "mean_absolute_difference_in_changes_between_members_as_percent_of_their_mean_size": 145.2}}}, {"quantity": "the barrier on the lowest free path found, in meV per formula unit", "methods_and_checks": ["DFT, from structures that the learned potential PET-MAD proposed. Each semilocal functional has its own relaxations, and any other method is a single point on those of r²SCAN+rVV10. A barrier is its top over the starting state, so it leaves out the larger climb from any lower structure on the way. On a free path the rows of atoms needn't reverse in step, so its barrier depends on the cell's size. The main method is r²SCAN+rVV10. The other methods have only the saddle that is highest in the main one. Barriers have no measured values. The nearest checks against measurements follow, for r²SCAN+rVV10. The steepest slope of a uniform reversal's energy against its polarisation, on the route where it's least, against the coercive fields along c of (111) HfO2 films with Ce, Y or Zr: 7.7 times as large on 5 values (mark 50%). This missed our marks. Films switch by nuclei and moving walls."], "members": [{"member": "n = 0 (Hf15Zr15Sc2O63)", "note": "Its rows are in step at its top.", "r²SCAN+rVV10": 44.2, "r²SCAN": 45.1, "PBEsol": 42.0, "LDA": 37.8, "HSE06": 43.0}, {"member": "n = 1 (Hf15Zr15Sc2O62)", "note": "Its rows are in step at its top. Its own record lists a doubt. In PBEsol no saddle was found near the free path's top, so it has no value there. ", "r²SCAN+rVV10": 36.2, "r²SCAN": 37.0, "LDA": 31.7, "HSE06": 35.0}, {"member": "n = 2 (Hf15Zr15Sc2O61)", "note": "Its rows are in step at its top. Its own record lists a doubt. In PBEsol and LDA no saddle was found near the free path's top, so it has no value there. ", "r²SCAN+rVV10": 43.8, "r²SCAN": 43.5, "HSE06": 42.0}], "agreement": {"margin": 2.0, "all methods": {"on_each_member's_sign": {"agree": 3, "disagree": 0}, "on_each_pair's_order": {"agree": 2, "disagree": 0, "too_close_to_tell": 1}}, "r²SCAN against r²SCAN+rVV10": {"on_each_member's_sign": {"agree": 3, "disagree": 0}, "on_each_pair's_order": {"agree": 2, "disagree": 0, "too_close_to_tell": 1}, "mean_difference": 0.467, "mean_absolute_difference_as_percent_of_the_mean_size": 1.6, "mean_absolute_difference_in_changes_between_members_as_percent_of_their_mean_size": 15.0}, "HSE06 against r²SCAN+rVV10": {"on_each_member's_sign": {"agree": 3, "disagree": 0}, "on_each_pair's_order": {"agree": 2, "disagree": 0, "too_close_to_tell": 1}, "mean_difference": -1.4, "mean_absolute_difference_as_percent_of_the_mean_size": 3.4, "mean_absolute_difference_in_changes_between_members_as_percent_of_their_mean_size": 7.5}, "LDA against r²SCAN+rVV10": {"on_each_member's_sign": {"agree": 2, "disagree": 0}, "on_each_pair's_order": {"agree": 1, "disagree": 0}, "mean_difference": -5.45, "mean_absolute_difference_as_percent_of_the_mean_size": 13.6, "mean_absolute_difference_in_changes_between_members_as_percent_of_their_mean_size": 23.8}}}, {"quantity": "the polarisation that reverses by the tetragonal structure, in μC/cm²", "methods_and_checks": ["DFT, from structures that the learned potential PET-MAD proposed. Each semilocal functional has its own relaxations, and any other method is a single point on those of r²SCAN+rVV10. The nearest checks against measurements follow, for r²SCAN+rVV10. The polarisation by the tetragonal route, against spontaneous ones inferred from Y-doped HfO2 films: 12% off on 3 values (mark 20%). This met our marks. That polarisation, against √3 times the remanent one of (111) HfO2 films with Ce, Y or Zr: 2.1 times as large on 5 values (mark 20%); the changes are 46% off; 2 of 2 go the right way. This missed our marks. A remanent value counts only the part of a film that is polar and switches."], "members": [{"member": "n = 0 (Hf15Zr15Sc2O63)", "r²SCAN+rVV10": 50.1, "r²SCAN": 48.4, "PBEsol": 50.7, "LDA": 52.6}, {"member": "n = 1 (Hf15Zr15Sc2O62)", "r²SCAN+rVV10": 49.4, "r²SCAN": 47.6, "PBEsol": 50.2, "LDA": 52.2}, {"member": "n = 2 (Hf15Zr15Sc2O61)", "r²SCAN+rVV10": 49.6, "r²SCAN": 47.8, "PBEsol": 50.6, "LDA": 52.7}], "agreement": {"margin": 0.3, "all methods": {"on_each_member's_sign": {"agree": 3, "disagree": 0}, "on_each_pair's_order": {"agree": 1, "disagree": 0, "too_close_to_tell": 2}}, "r²SCAN against r²SCAN+rVV10": {"on_each_member's_sign": {"agree": 3, "disagree": 0}, "on_each_pair's_order": {"agree": 2, "disagree": 0, "too_close_to_tell": 1}, "mean_difference": -1.77, "mean_absolute_difference_as_percent_of_the_mean_size": 3.6, "mean_absolute_difference_in_changes_between_members_as_percent_of_their_mean_size": 14.3}, "PBEsol against r²SCAN+rVV10": {"on_each_member's_sign": {"agree": 3, "disagree": 0}, "on_each_pair's_order": {"agree": 1, "disagree": 0, "too_close_to_tell": 2}, "mean_difference": 0.8, "mean_absolute_difference_as_percent_of_the_mean_size": 1.6, "mean_absolute_difference_in_changes_between_members_as_percent_of_their_mean_size": 57.1}, "LDA against r²SCAN+rVV10": {"on_each_member's_sign": {"agree": 3, "disagree": 0}, "on_each_pair's_order": {"agree": 1, "disagree": 0, "too_close_to_tell": 2}, "mean_difference": 2.8, "mean_absolute_difference_as_percent_of_the_mean_size": 5.6, "mean_absolute_difference_in_changes_between_members_as_percent_of_their_mean_size": 85.7}}}, {"quantity": "the polarisation that reverses across the cation planes, in μC/cm²", "methods_and_checks": ["DFT, from structures that the learned potential PET-MAD proposed. Each semilocal functional has its own relaxations, and any other method is a single point on those of r²SCAN+rVV10. The nearest checks against measurements follow, for r²SCAN+rVV10. The polarisation by the tetragonal route, against spontaneous ones inferred from Y-doped HfO2 films: 12% off on 3 values (mark 20%). This met our marks. That polarisation, against √3 times the remanent one of (111) HfO2 films with Ce, Y or Zr: 2.1 times as large on 5 values (mark 20%); the changes are 46% off; 2 of 2 go the right way. This missed our marks. A remanent value counts only the part of a film that is polar and switches."], "members": [{"member": "n = 0 (Hf15Zr15Sc2O63)", "r²SCAN+rVV10": 66.8, "r²SCAN": 67.9, "PBEsol": 66.6, "LDA": 66.6}, {"member": "n = 1 (Hf15Zr15Sc2O62)", "r²SCAN+rVV10": 66.6, "r²SCAN": 67.8, "PBEsol": 66.2, "LDA": 65.9}, {"member": "n = 2 (Hf15Zr15Sc2O61)", "r²SCAN+rVV10": 66.5, "r²SCAN": 67.8, "PBEsol": 66.1, "LDA": 65.9}], "agreement": {"margin": 0.3, "all methods": {"on_each_member's_sign": {"agree": 3, "disagree": 0}, "on_each_pair's_order": {"agree": 0, "disagree": 0, "too_close_to_tell": 3}}, "r²SCAN against r²SCAN+rVV10": {"on_each_member's_sign": {"agree": 3, "disagree": 0}, "on_each_pair's_order": {"agree": 0, "disagree": 0, "too_close_to_tell": 3}, "mean_difference": 1.2, "mean_absolute_difference_as_percent_of_the_mean_size": 1.8, "mean_absolute_difference_in_changes_between_members_as_percent_of_their_mean_size": null}, "PBEsol against r²SCAN+rVV10": {"on_each_member's_sign": {"agree": 3, "disagree": 0}, "on_each_pair's_order": {"agree": 0, "disagree": 0, "too_close_to_tell": 3}, "mean_difference": -0.333, "mean_absolute_difference_as_percent_of_the_mean_size": 0.5, "mean_absolute_difference_in_changes_between_members_as_percent_of_their_mean_size": null}, "LDA against r²SCAN+rVV10": {"on_each_member's_sign": {"agree": 3, "disagree": 0}, "on_each_pair's_order": {"agree": 0, "disagree": 0, "too_close_to_tell": 3}, "mean_difference": -0.5, "mean_absolute_difference_as_percent_of_the_mean_size": 0.8, "mean_absolute_difference_in_changes_between_members_as_percent_of_their_mean_size": null}}}]}